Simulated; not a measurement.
{"guest": "Nb", "face": "Pd(100)", "about": "Nb in place of Pd, from the face inwards. That bears on whether it gathers at the face of a growing film of Pd, or is buried in it.", "method": "Plane-wave PAW DFT in VASP 6.6.1, with its usual datasets at 450 eV. rev-vdW-DF2 made the structures, from the proposals of the learned potential PET-MAD. RPBE, BEEF-vdW and r²SCAN+rVV10 are single points on those, with all lengths scaled to each one's own lattice. The face is an ideal one, in a small cell with no other defect, and energies are electronic unless they say otherwise. The slab is Pd48, 9.7 Å thick with its lowest 16 atoms held, in a cell of 0.61 nm² by 23.3 Å. Its k-mesh is 3×3 for structures and 5×5 for energies, which are extrapolated from a Gaussian smearing of 0.2 eV, and have a dipole correction. The slab's runs have no spin, and each state was tested for a magnet from one start in rev-vdW-DF2. Against rev-vdW-DF2's, lengths are +1.8% in RPBE, +1.8% in BEEF-vdW, -0.3% in r²SCAN+rVV10. The guest is counted from solid Nb, and the atom that it replaces from solid Pd.", "search": "One Pd atom was replaced in each of 3 of its planes. At each site, PET-MAD relaxed 32 starts up to 1.5 Å off the site, and DFT the lowest one or two that stayed within 2.4 Å of it and left the other atoms on theirs. Any structure in which whole planes of the film had slid was set aside, even if lower, since these values are for the unfaulted film. The guest may be lower between the atoms, on top of the face, or where a neighbour has filled the site, none of which is sought here, and nor is any barrier.", "known_errors": ["Our check against measurements, mostly quoted ones, had only lone atoms in pure metals, with no halogen and only two on a lattice site. It added the interstitials' zero-point energies. For the deepest H's energy against the enthalpy of solution in the bulk, in 14 cases (H), rev-vdW-DF2 was off by a mean 0.11 eV (24% of their mean size), and by 21% in the changes between them, which met our mark. The first figure is 42% in RPBE, 52% in BEEF-vdW and 23% in r²SCAN+rVV10. For the face's state against the deepest, beside the enthalpy of segregation, in 15 cases (C, S, Si and H), rev-vdW-DF2 was off by a mean 0.29 eV (23% of their mean size), and by 56% in the changes between them, which missed our mark. The first figure is 25% in RPBE, 25% in BEEF-vdW and 30% in r²SCAN+rVV10. Those on a lattice site were off by 0.70 eV (50%) and 0.75 eV (79%), against measurements that we had marked beforehand as weak.", "In random samples, the differences between a case's states and tops moved by a mean 0.01 eV (1% of their mean size) and at most 0.10 eV, in 174 cases, with two more k-points each way in rev-vdW-DF2. Lone atoms' formation energies then moved by a mean 0.01 eV (1% of their mean size) and at most 0.14 eV, in 171 cases. The Bader charges' grid wasn't tested.", "Our DFT code, a second code with its own datasets, differed on the energies between states and tops by a mean 0.02 eV (1% of their mean size) and at most 0.14 eV, in 122 cases, and in r²SCAN+rVV10 by a mean 0.02 eV (1% of their mean size) and at most 0.15 eV, in 122 cases. It didn't repeat the formation energies.", "On lattice sites, a larger slab moved those differences in rev-vdW-DF2 by a mean 0.11 eV (13% of their mean size) and at most 0.53 eV, in 18 cases, and the formation energies by a mean 0.09 eV (5% of their mean size) and at most 0.59 eV, in 20 cases.", "Between the atoms, a larger slab moved those differences in rev-vdW-DF2 by a mean 0.08 eV (4% of their mean size) and at most 0.37 eV, in 9 cases, and the formation energies by a mean 0.05 eV (4% of their mean size) and at most 0.20 eV, in 9 cases.", "With three times the starts, on the same potential, 1 of 119 states and 1 of 15 tops were new or over 0.05 eV lower."], "sites": [{"site_under_the_outermost_atoms_Å": 0.0, "the_guest_lies": "in the site", "formation_energy_eV": {"rev-vdW-DF2": -1.86, "RPBE": -1.7, "BEEF-vdW": -1.63, "r²SCAN+rVV10": -1.96, "range": "0.33 eV, 18% of their mean size", "signs": "agree"}, "energy_over_that_at_3.9_Å_eV": {"rev-vdW-DF2": 1.01, "RPBE": 1.03, "BEEF-vdW": 1.05, "r²SCAN+rVV10": 1.02, "range": "0.04 eV, 4% of their mean size", "signs": "agree"}, "in_rev-vdW-DF2": {"move_off_the_site_Å": 0.17, "height_over_the_clean_face's_outermost_atoms_Å": -0.17, "nearest_neighbours_Å": {"Pd": [2.61, 2.61, 2.61, 2.61, 2.64, 2.64, 2.64, 2.64]}, "bader_charge_e": 1.37, "largest_move_of_a_film_atom_Å": 0.16, "it_and_its_neighbours_Å": "Nb 0.00 0.00 -0.17; Pd 0.00 1.95 -1.92; Pd 0.00 -1.95 -1.92; Pd 1.95 0.00 -1.92; Pd -1.95 0.00 -1.92; Pd 1.86 1.86 0.09; Pd 1.86 -1.86 0.09; Pd -1.86 -1.86 0.09; Pd -1.86 1.86 0.09"}}, {"site_under_the_outermost_atoms_Å": 1.9, "the_guest_lies": "in the site", "formation_energy_eV": {"rev-vdW-DF2": -3.08, "RPBE": -2.93, "BEEF-vdW": -2.83, "r²SCAN+rVV10": -3.19, "range": "0.36 eV, 12% of their mean size", "signs": "agree"}, "energy_over_that_at_3.9_Å_eV": {"rev-vdW-DF2": -0.21, "RPBE": -0.2, "BEEF-vdW": -0.16, "r²SCAN+rVV10": -0.21, "range": "0.05 eV, 26% of their mean size", "signs": "agree"}, "in_rev-vdW-DF2": {"move_off_the_site_Å": 0.08, "height_over_the_clean_face's_outermost_atoms_Å": -1.85, "nearest_neighbours_Å": {"Pd": [2.69, 2.69, 2.69, 2.69, 2.73, 2.73, 2.73, 2.73, 2.77, 2.77, 2.77, 2.77]}, "bader_charge_e": 1.51, "largest_move_of_a_film_atom_Å": 0.05, "it_and_its_neighbours_Å": "Nb 0.00 0.00 -1.85; Pd 0.00 -1.94 0.02; Pd 1.94 0.00 0.02; Pd 0.00 1.94 0.02; Pd -1.94 0.00 0.02; Pd 1.93 -1.93 -1.91; Pd 1.93 1.93 -1.91; Pd -1.93 1.93 -1.91; Pd -1.93 -1.93 -1.91; Pd 1.92 0.00 -3.85; Pd 0.00 -1.93 -3.85; Pd -1.93 0.00 -3.85; Pd 0.00 1.93 -3.85"}}, {"site_under_the_outermost_atoms_Å": 3.9, "the_guest_lies": "in the site", "formation_energy_eV": {"rev-vdW-DF2": -2.87, "RPBE": -2.73, "BEEF-vdW": -2.67, "r²SCAN+rVV10": -2.98, "range": "0.31 eV, 11% of their mean size", "signs": "agree"}, "in_rev-vdW-DF2": {"move_off_the_site_Å": 0.02, "height_over_the_clean_face's_outermost_atoms_Å": -3.86, "nearest_neighbours_Å": {"Pd": [2.73, 2.73, 2.73, 2.73, 2.73, 2.73, 2.73, 2.73, 2.75, 2.75, 2.75, 2.75]}, "bader_charge_e": 1.48, "largest_move_of_a_film_atom_Å": 0.04, "it_and_its_neighbours_Å": "Nb 0.00 0.00 -3.86; Pd 1.93 -1.93 -3.87; Pd -1.93 -1.93 -3.87; Pd -1.93 1.93 -3.87; Pd 1.93 1.93 -3.87; Pd 0.00 -1.93 -1.93; Pd 0.00 1.93 -1.93; Pd 1.93 0.00 -1.93; Pd -1.93 0.00 -1.93; Pd 1.93 0.00 -5.82; Pd 0.00 1.93 -5.82; Pd 0.00 -1.93 -5.82; Pd -1.93 0.00 -5.82"}}], "run_times": ["rev-vdW-DF2 single points on a crystal at several volumes in VASP, 2 runs (1 atoms): 374 to 382 s each on 16 vCPUs (AMD EPYC).", "RPBE single points on a crystal at several volumes in VASP, 2 runs (1 atoms): 25 s each on 16 vCPUs (AMD EPYC, Intel Xeon).", "BEEF-vdW single points on a crystal at several volumes in VASP, 2 runs (1 atoms): 225 to 380 s each on 16 vCPUs (AMD EPYC, Intel Xeon).", "r²SCAN+rVV10 single points on a crystal at several volumes in VASP, 2 runs (1 atoms): 84 to 96 s each on 16 vCPUs (AMD EPYC).", "a search with the learned potential PET-MAD, 4 runs (48 atoms): 30 to 53 s each on 16 vCPUs (AMD EPYC, Intel Xeon).", "rev-vdW-DF2 relaxation of a slab in VASP, with the learned potential PET-MAD choosing the steps, 5 runs (48 atoms): 310 to 659 s each on 16 vCPUs (AMD EPYC, Intel Xeon).", "rev-vdW-DF2 single point on a slab in VASP, with Bader's charges by critic2, 4 runs (48 atoms): 614 to 1,004 s each on 16 vCPUs (AMD EPYC, Intel Xeon).", "RPBE, BEEF-vdW and r²SCAN+rVV10 single points on a slab in VASP, 4 runs (48 atoms): 2,508 to 3,761 s each on 16 vCPUs (AMD EPYC, Intel Xeon).", "rev-vdW-DF2 test for spin in VASP, 4 runs (48 atoms): 1,107 to 1,807 s each on 16 vCPUs (AMD EPYC)."]}